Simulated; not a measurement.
{"formula": "CuCrHfS4", "space_group": "Imma", "property": "electronic permittivity and Born charges", "method": {"name": "HSE06 perturbation theory, with the ions held, on the structure from r²SCAN, in its magnetic order", "program": "dft", "known_error": "In our tests of HSE06 on 15 magnetic insulators, beside four in which it gave no value or didn't finish, the electronic permittivity was typically 6% from the measured one, and no crystal's mean error was much over 10%, except in two compounds of Eu, whose values were 20 and 51% too high."}, "notes": ["The indices and the reflectance, at normal incidence, hold well below the gap and above the vibrations, and the polarisability is by Clausius and Mossotti's relation. A single permittivity is a mean over directions, and the single index and the reflectance follow from the mean electronic permittivity. The principal indices are listed lowest first, and the birefringence is their spread.", "Tensors have x along a and y in the plane of a and b, and a Born tensor is that of the atom at its site's listed position, with a row for each direction of the field. An element's sites are numbered in the structure's order.", "The structure's stability wasn't tested in HSE06.", "The values leave out spin–orbit coupling.", "The remaining notes are on the crystal's structure and ground state.", "r²SCAN can choose the wrong magnetic order, or give one to a crystal that really has none."], "caution": "Some of these results are doubtful; see the notes after them.", "values": {"electronic_permittivity": 8.51, "refractive_index": 2.92, "principal_refractive_indices": [2.867, 2.929, 2.953], "birefringence": 0.086, "reflectance_below_the_gap": 0.239, "electronic_polarisability_Å3_per_formula_unit": 22.3, "electronic_permittivity_tensor": [[8.58, 0, 0], [0, 8.72, 0], [0, 0, 8.22]], "born_charges_e": [{"site": "Cu", "mean": 0.82, "tensor": [[0.94, 0, 0], [0, 0.7, 0], [0, 0, 0.81]]}, {"site": "Cr", "mean": 2.08, "tensor": [[1.56, 0, 0], [0, 2.84, 0.84], [0, 0.88, 1.84]]}, {"site": "Hf", "mean": 5.49, "tensor": [[6.59, 0, 1.91], [0, 4.48, 0], [1.71, 0, 5.41]]}, {"site": "S1", "mean": -2.29, "tensor": [[-2.9, 0, 0], [0, -2.06, -0.43], [0, -0.33, -1.91]]}, {"site": "S2", "mean": -1.91, "tensor": [[-1.64, 0, -0.48], [0, -1.95, 0], [-0.54, 0, -2.12]]}]}, "structure": {"cell": {"a": 7.211, "b": 7.183, "c": 10.086}, "sites": [["Cu", "4e", 0, 0.25, 0.6201], ["Cr", "4a", 0, 0, 0], ["Hf", "4c", 0.25, 0.25, 0.25], ["S", "8h", 0, 0.0028, 0.2425], ["S", "8i", 0.2301, 0.25, 0.9995]], "relaxed_in": "r²SCAN", "starting_structure": "a calculated one from the Materials Project"}, "ground_state": {"method": "r²SCAN", "program": "dft", "energy_above_hull_meV_per_atom": 0, "magnetic_order": "antiferromagnetic"}, "notes_on_the_results": {"notes": ["Those differ slightly, which adds to the error of any difference between the runs, and can by itself fail a check.", "The field's first k-mesh was too coarse, so HSE06's response is from a finer one.", "Where the gap without exact exchange is narrow or closed, as it is here, HSE06's electronic permittivity can be far off.", "The remaining notes are on the crystal's structure and ground state.", "Without a U, the gap in r²SCAN of a compound with moments on an open d shell can be several times too narrow."]}, "run_times": {"this_property": ["HSE06 single point (28 atoms, 3×3×3 k-mesh, spin-polarised): 1.8 min on 16 vCPUs (AMD EPYC).", "HSE06 DFPT permittivity and Born charges with their ground state (28 atoms, 3×3×3 k-mesh, spin-polarised): 2.4 h on 32 vCPUs (AMD EPYC).", "PBEsol+U single point, 6 runs (28 atoms, 24 k-points, spin-polarised): 28 to 49 s each on 4 vCPUs (AMD EPYC), summing to 3.6 min.", "PBEsol+U single point (28 atoms, 72 k-points, spin-polarised): 22 s on 16 vCPUs (AMD EPYC).", "PBEsol+U search for the lowest filling of the orbitals (28 atoms, 4 k-points, spin-polarised, light settings): 15 s on 4 vCPUs (AMD EPYC).", "PBEsol+U single point with band energies, 2 runs (28 atoms, 72 k-points, spin-polarised): 23 s (bands at 10 k-points) and 51 s (bands at 70 k-points) on 16 vCPUs (AMD EPYC).", "HSE06 DFPT permittivity and Born charges with their ground state (28 atoms, 64 k-points, further k-points of its own for the field's response, spin-polarised): 2.4 h on 32 vCPUs (AMD EPYC).", "Together these used 155 vCPU-hours."]}}